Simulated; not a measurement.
{"formula": "Rb2RhI2Br4", "space_group": "Fmmm", "property": "band gap", "method": {"name": "HSE06, without phonons or spin–orbit coupling", "program": "dft", "known_error": "In our tests HSE06 and r²SCAN disagreed on which magnets are half-metals, as on Co₂MnSi and Co₂FeSi, and we have no test of one spin's gap against measurement."}, "notes": ["HSE06 exaggerates a metal's splitting of the spins, and can make a half-metal of one that really has no such gap, or no moments.", "The calculation keeps the crystal's symmetry, so it could miss a gap that needs orbitals or charges to order, or atoms to pair.", "Spin–orbit coupling, which is left out, can open a gap in a partly filled 4d or 5d shell.", "An atomic sphere holds only a third to three quarters of a 4d or 5d ion's spin.", "The remaining notes are on the crystal's structure and ground state.", "Without a U, r²SCAN+rVV10 can turn an insulating oxide or halide with moments into a metal.", "r²SCAN+rVV10 can give a metal moments that are too large, or that the real one lacks, and can choose the wrong order."], "caution": "The crystal's structure or ground state is in some doubt; see the notes after the results.", "values": {"band_gap_eV": 0.0, "gap_of_one_spin_eV": 1.83, "sizes_of_the_largest_moments_within_atomic_spheres_μB": {"I": 0.16, "Rh": 0.16, "Br": 0.12}}, "structure": {"cell": {"a": 9.827, "b": 10.438, "c": 11.43}, "sites": [["Rb", "8f", 0.25, 0.25, 0.25], ["Rh", "4a", 0, 0, 0], ["I", "8g", 0.2693, 0, 0], ["Br", "8h", 0, 0.238, 0], ["Br", "8i", 0, 0, 0.2198]], "relaxed_in": "r²SCAN+rVV10", "starting_structure": "a calculated one from the Alexandria database"}, "ground_state": {"method": "r²SCAN+rVV10", "program": "dft", "energy_above_hull_meV_per_atom": 57, "band_gap_eV": 0.0, "band_gap_with_spin_orbit_eV": 0.0, "magnetic_order": "ferromagnetic", "kind_of_order_is_decided_in_this_method": false}, "notes_on_the_results": {"notes": ["The bands touch, cross or nearly do, so any gap is under 0.05 eV.", "The band edges aren't followed once the gap has closed, so how far the bands overlap or have crossed is unknown.", "It is a half-metal in HSE06: the majority spin has a gap of 1.83 eV, with the Fermi level about 0.3 eV above the gap's lower edge.", "In r²SCAN+rVV10 it isn't a half-metal.", "The remaining notes are on the crystal's structure and ground state.", "The crystal's relaxation began in space group I4/mmm with 9 atoms in the primitive cell, and didn't keep that symmetry.", "The magnetic order is undecided, since the lowest states are too close to rank with confidence."]}, "run_times": {"this_property": ["HSE06 single point with band energies (9 atoms, 4×4×4 k-mesh, bands at 4 k-points, spin-polarised): 93 s on 16 vCPUs (Intel Xeon).", "PBEsol+U single point (9 atoms, 2×2×2 k-mesh, spin-polarised): 7 s on 4 vCPUs (Intel Xeon).", "HSE06 single point (9 atoms, 4×4×4 k-mesh, spin-polarised): 2.0 min on 16 vCPUs (Intel Xeon).", "Together these used 58 vCPU-minutes."]}}